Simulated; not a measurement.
{"formula": "CaPd3Ga2", "space_group": "P6/mmm", "property": "orbital make-up of the electronic states", "method": {"name": "r²SCAN, with Löwdin's projections of the states", "program": "our DFT code", "known_error": "In our tests on 61 crystals, our DFT code and VASP agreed within 0.05 eV on a centre and 1 point on a share nine times in ten, but another choice of orbitals often changes a share by 10 to 60% of itself, and typically moves a centre by 0.1 eV, or by 0.3 for an early metal's d and 0.7 for a metal's p."}, "notes": ["Our DFT code projects the states on free atoms' orbitals, made orthogonal by Löwdin's method, and our own script averages over energy, so counts and shares are approximate.", "A shell's centre is the mean energy of the middle 80% of its filled states, over all its element's atoms, and its marks are the means around their 10% and 90% points. Its count includes its share of the bonds, so a formally empty shell has one too.", "Energies are from the Fermi level, and states are counted down to −12 eV, or −17 for Ga 4s and Ga 4p. A shell may have gaps between its marks, so its centre is a mean and needn't be a level. Weight in a distant band can pull a mark far out, and the centre too.", "Densities of states are of both spins, and are converged to about 5%, except beside narrow peaks and in dips. Those at the Fermi level are averaged over about 0.1 eV, so beside a steep edge they take in its tail.", "The rest of the states lies in shells that aren't named, such as most elements' outer s, or in no orbital, as between the atoms. Most metals' empty p shells aren't projected on, so their neighbours' counts and shares take in part of that weight.", "The empty d shell of Ca is projected on for the shares, and not for the counts.", "The d shell of Ca is wide enough to take in part of the neighbours' states, so its weight at the Fermi level can be too high."], "values": {"filled_shells": {"Pd 4d": {"electrons_per_atom": 9.3, "centre_eV": -3.45, "lower_mark_eV": -5.2, "upper_mark_eV": -2.1}, "Ga 4s": {"electrons_per_atom": 1.2, "centre_eV": -6.92, "lower_mark_eV": -9.0, "upper_mark_eV": -1.8}, "Ga 4p": {"electrons_per_atom": 2.3, "centre_eV": -3.31, "lower_mark_eV": -6.3, "upper_mark_eV": -0.6}}, "states_at_the_fermi_level_per_eV_per_atom": 0.21, "mean_states_per_eV_per_atom_in_ranges_from_the_fermi_level": {"−1.5 to 0 eV": 0.35, "−0.3 to 0 eV": 0.22, "0 to 0.3 eV": 0.29, "0 to 1.5 eV": 0.42}, "shares_at_the_fermi_level_percent": {"Ga 4p": 46, "Pd 4d": 26, "Ca 3d": 9, "Ga 4s": 5, "the rest": 13}, "states_at_the_fermi_level_per_eV_per_atom_of_its_element": {"Ca 3d": 0.11, "Pd 4d": 0.11, "Ga 4s": 0.03, "Ga 4p": 0.29}}, "structure": {"cell": {"a": 5.6, "c": 3.929}, "sites": [["Ca", "1a", 0, 0, 0], ["Pd", "3g", 0.5, 0, 0.5], ["Ga", "2c", "1/3", "2/3", 0]], "relaxed_in": "r²SCAN", "starting_structure": "a calculated one from the Open Quantum Materials Database"}, "ground_state": {"method": "r²SCAN", "program": "our DFT code", "energy_above_hull_meV_per_atom": 11, "magnetic_order": "none"}, "notes_on_the_results": {"notes": ["Within 1.5 eV of the Fermi level the density of states, per eV and atom and averaged over about 0.1 eV, is highest (0.56) at +0.65 eV. Within 1.5 eV of the Fermi level it is lowest (0.20) at −0.05 eV.", "The remaining notes are on the crystal's structure and ground state.", "The crystal lies 11 meV per atom above another structure of this formula, one from our own calculations in space group Imma."]}, "run_times": {"this_property": ["Our DFT code, r²SCAN single point with density of states, 2 runs (6 atoms, 576 k-points, 3,332-point k-mesh for the density of states): 26 to 30 s each on 4 vCPUs (AMD EPYC).", "Of these, the runs added for the analysis of the shells (methods run: r²SCAN) used 1.7 vCPU-minutes.", "Of these, the runs added for the analysis of the Fermi level (methods run: r²SCAN) used 2.0 vCPU-minutes.", "A calculation may also rest on runs that weren't added for it."]}}